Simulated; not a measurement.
{"formula": "YAgNpS4", "space_group": "Imma", "property": "effective masses", "method": {"name": "r²SCAN+rVV10 without spin–orbit coupling or phonons, as the bare bands' conductivity masses, averaged over each edge's carriers at 300 K", "program": "The DFT code and BoltzTraP2 26.3.1"}, "notes": ["A carrier's mass is the harmonic mean over directions.", "The distance to the next band is the least at one k-point, among the states within 0.1 eV of the edge.", "The moments are held in their order, which a real crystal may have lost at 300 K. Another order, even of nearly the same energy, can halve or double a heavy mass.", "Values are capped at 50 mₑ. A heavier mass is only rough, and the interpolation's noise can make it far too light.", "In reality an actinide's 5f bands are much changed by spin–orbit coupling and by correlation, which are left out, so the figures for any edge that is made of them are only a rough guide.", "The remaining notes are on the crystal's structure and ground state.", "A partly filled 5f shell has several states in r²SCAN, and a calculation can end in one that is up to 0.1 eV per atom above the lowest, with another gap and another ranking of the magnetic orders.", "The ground state's moments on neptunium are the spins alone, without the orbital moments that spin–orbit coupling brings. The real moments on neptunium, and their order, may be quite different, or they may vanish.", "r²SCAN puts the filled 5f levels of neptunium too high and the empty ones too low, so the real gap may be much wider than r²SCAN's.", "r²SCAN+rVV10 can choose the wrong magnetic order, or give one to a crystal that really has none."], "caution": "Some of these results are doubtful; see the notes after them.", "values": {"electron_mass_mₑ": 4.6, "electron_masses_by_direction_mₑ": {"along b": 1.6, "along a": 38, "along c": "over 50"}, "electron_density_of_states_mass_mₑ": 5.4, "effective_density_of_conduction_states_at_300_K_per_cm3": 3.2e+20, "distance_to_the_next_conduction_band_of_its_spin_eV": 0.09, "hole_mass_mₑ": 3.5, "hole_masses_by_direction_mₑ": {"along b": 1.4, "along a": 11, "along c": 17}, "hole_density_of_states_mass_mₑ": 4.8, "effective_density_of_valence_states_at_300_K_per_cm3": 2.6e+20, "distance_to_the_next_valence_band_of_its_spin_eV": 0.0}, "structure": {"cell": {"a": 7.851, "b": 8.039, "c": 11.134}, "sites": [["Ag", "4e", 0, 0.25, 0.632], ["Y", "4c", 0.25, 0.25, 0.25], ["Np", "4a", 0, 0, 0], ["S", "8h", 0, 0.0153, 0.2403], ["S", "8i", 0.2332, 0.25, 0.0044]], "relaxed_in": "r²SCAN+rVV10", "starting_structure": "a calculated one from the Alexandria database"}, "ground_state": {"method": "r²SCAN+rVV10", "program": "dft", "energy_above_hull_meV_per_atom": 46, "magnetic_order": "antiferromagnetic", "kind_of_order_is_decided_in_this_method": false}, "notes_on_the_results": {"notes": ["Electrons: 1.61 mₑ along b, 37.7 along a and 140 along c, with a harmonic mean of 4.57. Their density-of-states mass, with all bands and valleys, is 5.40 mₑ. At the edge's own wavevector, the next band of its spin lies 0.19 eV higher. Among the states within 0.1 eV of the edge, that vertical distance falls to about 0.09 eV.", "The gap of these bands, 1.06 eV, is well under HSE06's, 2.39, so their edges may be other states than the real ones, or have other shapes.", "The magnetic cell is twice as large as the crystal's primitive cell. That folds the bands, so the next band can be the same one, brought from another wavevector.", "The remaining notes are on the crystal's structure and ground state.", "The magnetic order is undecided, since the states that were compared may fill their orbitals differently.", "An earlier run with moments ended about 13 meV per atom below the ground state that is given, in a state of the electrons that the final runs didn't find again. So the crystal's energy is probably too high by about that, and the differences between its magnetic orders are in doubt."], "on_the_method": {"known_error": "We have no test on magnets or on bands as narrow as its electrons' and holes', whose masses depend strongly on the functional, and whose real carriers often hop as small polarons."}}, "run_times": {"this_property": ["r²SCAN+rVV10 single point with band energies, 7 runs (28 atoms, 72 k-points, spin-polarised): from 2.3 min (bands at 24 k-points) to 6.7 min (bands at 252 k-points) on 16 vCPUs (Intel Xeon), summing to 37 min.", "BoltzTraP2, band interpolation and Boltzmann transport (28 atoms, 28 bands, 402 irreducible k-points): 4 s on 4 vCPUs (AMD EPYC).", "Together these used 9.9 vCPU-hours."]}}